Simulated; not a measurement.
{"material": "amorphous SiO₂/largely crystalline HfO₂ with an oxide layer of 50% Gd and 50% Ho", "family": "dipole layers between amorphous silica and largely crystalline hafnia", "design": {"dopant": "Ho", "codopant": "Gd", "share": 50}, "added_cations_1e14_per_cm2": {"Gd": 3.63, "Ho": 3.63}, "method": "Learned potentials made this structure. NEP89 quenched the two films, and PET-MAD relaxed them, and then, with every mass set to 25 u, melted the middle of the stack at 5000 K, held it at 3200 K for 4.5 ps, cooled it to 1400 K in 9 ps and then to 100 K, and relaxed it. r²SCAN in VASP at 420 eV (PAW, Γ point, dipole correction) then relaxed it for up to 12 steps, towards 0.12 eV/Å. Atoms tagged 0 stayed where the potentials put them, and those tagged 2 moved as one body. A threshold shift is the vacuum step of a blank, which is the same stack with a layer of HfO₂, less this stack's. The learned potential is poor for open 4f shells, so it melted Y in place of Gd, and only the DFT relaxation tells the two apart. There Gd is trivalent, with its 4f electrons held in the core, so their levels are left out of the gap. The learned potential is poor for open 4f shells, so it melted Y in place of Ho, and only the DFT relaxation tells the two apart. There Ho is trivalent, with its 4f electrons held in the core, so their levels are left out of the gap. Our DFT code has no PAW file of Eu, Gd or Yb with 4f in the core, so VASP calculated these cells. The undoped ones are our DFT code's.", "check_against_measurements": "This method missed its check: for six elements, differences between mean shifts were 0.32 V off, where 0.25 was allowed and predicting no change gives 0.44. That supports a large change's direction, and not its size. The other quantities are unchecked. Measured with Gd alone, in other stacks: about −0.35 V from a cap of unknown dose, though +0.11 V without the gate's silicon overlayer (Caraveo-Frescas et al., Applied Physics Letters, 2012). No measured shift was compared for Ho.", "limits": "There is no silicon channel, gate metal or fixed charge, and the layer was put at the interface by hand. The potentials have no explicit long-range electrostatics. PET-MAD's energies favour large dipoles more than r²SCAN's do, so it probably exaggerates differences between layers. The slab's free faces can set its gap. The melt's height is fixed by an assumed volume for each oxide, which the added thickness mostly repeats.", "note": "This is one small glass. Its step scatters from glass to glass by 0.6 to 1.2 V, depending on the layer, so only the mean of many is a prediction. A state's shares are of its weight inside VASP's PAW spheres, and another division would give other shares.", "caution": "Some of these results are doubtful; see the notes after them.", "zero_of_the_shifts": "The blank only adds HfO₂ to HfO₂, which should shift nothing, yet its vacuum step lies 0.26 ± 0.05 V from that of the stack with no layer, for an unknown cause. So the zero of these shifts is unsure by about that much, and those from the blank were mostly more negative than the measured ones.", "threshold_shift_of_all_cells_V": {"mean": -0.358, "standard_error": 0.07, "cells": 127, "mean_from_the_stack_with_no_layer": -0.099}, "r2SCAN": {"vacuum_step_hafnia_less_silica_eV": -1.66, "slab_gap_eV": 3.877, "highest_filled_state_shares": {"Si": 0.01, "O": 0.97, "Hf": 0.0, "Ho": 0.02, "Gd": 0.01}, "lowest_empty_state_shares": {"Si": 0.0, "O": 0.14, "Hf": 0.85, "Ho": 0.0, "Gd": 0.01}, "threshold_shift_V": -0.124, "largest_force_left_eV_per_angstrom": 0.416, "dopants": {"Gd": {"effective_coordination_number": 6.0, "oxygen_bond_angstrom": 2.315, "share_of_its_oxygens_on_Si": 0.54, "share_of_its_oxygens_on_Hf": 0.5}, "Ho": {"effective_coordination_number": 4.76, "oxygen_bond_angstrom": 2.216, "share_of_its_oxygens_on_Si": 0.67, "share_of_its_oxygens_on_Hf": 0.33}}, "Si_O_Si_bridges": 39, "oxygens_on_one_Si": 18, "O_O_bonds": 0}, "structure_from_the_learned_potentials": {"cell_angstrom": [10.5, 10.5, 29.0], "elements": "Si Si Si O O Si O Si O O O O O Si O Si O Si O O O Si O O Si O O O O O Si Si Si O Si Si O Si O O O O Si O Si O O O O O Si Si O O O Si Si O O O Si O O Si O O O O O O O O O O Hf O Hf Hf Hf O O Hf O O O O O O Hf Hf O Hf Hf O O Hf Hf O O Hf Hf Hf O O O Hf O Hf O Hf Hf O O O O O Hf O O Hf O O O O O O O O O O Hf O O O O O Hf O O Hf O O O Hf O Ho O O O Ho Ho Gd O Ho Gd Gd O Gd O O O O O O", "tags": "01111111100001010101110111110010001100111110011111000000000100001001011121112222112112211221212212122121211122121112112211112121121122212122222111111111111111111111", "positions_angstrom": [[6.223, 4.49, 6.52], [6.02, 4.506, 9.577], [8.829, 4.743, 10.862], [3.662, 3.443, 13.043], [4.338, 0.275, 15.828], [0.948, 5.688, 10.606], [1.099, 4.928, 9.186], [2.663, 2.488, 17.055], [1.709, 2.355, 15.783], [4.187, 0.811, 5.869], [7.568, 8.087, 5.971], [6.368, 3.982, 8.047], [7.666, 4.291, 5.772], [2.2, 8.439, 9.708], [9.73, 7.758, 7.452], [3.516, 0.042, 11.62], [4.166, 2.169, 8.063], [6.707, 4.606, 14.657], [9.373, 4.705, 7.706], [6.666, 8.349, 13.286], [2.501, 9.454, 10.925], [9.548, 9.883, 14.465], [4.89, 8.663, 6.324], [0.159, 0.183, 15.418], [6.016, 8.887, 11.942], [5.026, 5.749, 9.308], [5.558, 7.74, 10.892], [6.938, 9.924, 10.995], [3.679, 10.112, 8.162], [10.27, 10.38, 7.179], [7.415, 0.038, 9.457], [9.988, 9.17, 8.193], [6.169, 7.696, 6.78], [6.127, 0.39, 8.344], [5.141, 7.343, 9.4], [5.125, 3.389, 12.419], [9.416, 6.224, 5.422], [9.2, 7.764, 5.917], [9.587, 3.527, 10.058], [1.559, 4.993, 11.873], [5.816, 5.414, 15.732], [9.824, 6.011, 10.773], [9.378, 4.961, 13.784], [8.571, 9.499, 8.87], [10.389, 3.931, 8.718], [3.585, 7.82, 9.086], [8.018, 1.403, 9.993], [7.412, 5.064, 10.22], [1.554, 7.213, 10.598], [8.743, 4.205, 12.402], [9.216, 4.729, 6.076], [3.746, 9.859, 6.542], [6.428, 7.874, 8.403], [5.076, 3.48, 5.914], [2.205, 9.547, 6.002], [0.645, 10.102, 5.846], [0.906, 2.618, 6.177], [0.977, 9.071, 8.813], [0.717, 1.18, 5.374], [5.356, 3.599, 10.755], [3.995, 2.358, 6.443], [5.842, 6.102, 6.481], [2.51, 2.918, 6.051], [4.596, 0.791, 8.825], [4.236, 0.86, 10.393], [0.59, 2.769, 7.797], [10.373, 3.712, 5.5], [10.146, 3.724, 14.486], [10.183, 8.895, 5.151], [4.671, 9.695, 12.375], [5.899, 1.997, 12.759], [6.02, 4.557, 13.19], [9.834, 4.763, 22.027], [1.955, 8.677, 14.918], [8.13, 4.758, 18.681], [9.876, 3.549, 18.175], [1.085, 0.628, 22.32], [6.334, 8.537, 23.417], [2.83, 3.29, 23.419], [6.334, 10.01, 22.028], [4.529, 0.85, 20.277], [9.626, 2.022, 19.693], [6.333, 2.038, 21.834], [1.108, 1.086, 20.137], [4.587, 6.199, 20.17], [4.582, 1.994, 23.792], [1.084, 1.998, 23.792], [4.721, 8.61, 19.355], [6.292, 2.051, 19.613], [9.834, 3.292, 23.419], [2.835, 10.013, 22.033], [9.864, 7.527, 19.664], [6.331, 3.289, 23.419], [8.164, 6.133, 20.25], [1.084, 7.246, 23.793], [9.837, 8.541, 23.421], [4.683, 9.578, 17.432], [2.834, 2.041, 21.834], [5.742, 0.784, 18.124], [4.584, 0.627, 22.319], [4.581, 5.875, 22.312], [8.43, 9.728, 17.485], [6.337, 7.287, 21.83], [4.098, 3.109, 16.686], [8.08, 1.994, 23.79], [1.144, 10.047, 18.547], [2.837, 6.354, 14.169], [3.079, 2.083, 19.83], [8.085, 7.244, 23.786], [1.083, 5.88, 22.316], [6.405, 7.503, 19.695], [1.08, 4.441, 23.846], [8.076, 3.36, 20.081], [2.662, 8.859, 17.812], [2.133, 3.421, 18.347], [4.582, 4.435, 23.84], [0.955, 5.124, 18.066], [1.117, 6.096, 19.988], [9.84, 2.043, 21.835], [2.834, 8.539, 23.419], [10.218, 8.736, 17.967], [9.663, 6.118, 18.18], [7.927, 0.945, 16.643], [8.046, 0.854, 20.104], [8.082, 4.436, 23.841], [8.118, 8.611, 19.439], [9.836, 10.013, 22.032], [10.009, 0.773, 18.129], [4.601, 3.341, 19.644], [6.333, 4.76, 22.027], [2.972, 7.47, 19.638], [4.568, 7.909, 16.143], [4.585, 7.242, 23.786], [2.832, 7.29, 21.832], [9.844, 7.292, 21.833], [2.926, 6.21, 18.032], [8.082, 5.875, 22.314], [1.197, 8.706, 20.027], [2.831, 4.763, 22.03], [8.084, 0.625, 22.319], [4.586, 9.684, 23.844], [8.082, 9.685, 23.845], [1.086, 9.689, 23.849], [2.708, 7.184, 15.939], [6.659, 3.401, 17.982], [2.367, 0.301, 14.763], [6.6, 6.124, 18.27], [8.729, 0.705, 13.911], [8.63, 8.976, 15.544], [5.963, 1.836, 16.177], [7.816, 1.537, 12.137], [6.659, 7.593, 15.308], [2.706, 1.065, 17.956], [1.947, 4.398, 13.932], [1.278, 7.647, 13.018], [9.595, 2.094, 15.846], [7.346, 3.197, 15.128], [4.83, 4.864, 17.971], [8.045, 5.615, 14.523], [6.616, 8.831, 17.278], [1.358, 5.516, 16.22], [2.632, 0.751, 12.727], [10.448, 6.114, 13.63], [10.217, 9.072, 13.272]]}, "structure_after_r2SCAN": {"cell_angstrom": [10.5, 10.5, 29.0], "elements": "Si Si Si O O Si O Si O O O O O Si O Si O Si O O O Si O O Si O O O O O Si Si Si O Si Si O Si O O O O Si O Si O O O O O Si Si O O O Si Si O O O Si O O Si O O O O O O O O O O Hf O Hf Hf Hf O O Hf O O O O O O Hf Hf O Hf Hf O O Hf Hf O O Hf Hf Hf O O O Hf O Hf O Hf Hf O O O O O Hf O O Hf O O O O O O O O O O Hf O O O O O Hf O O Hf O O O Hf O Ho O O O Ho Ho Gd O Ho Gd Gd O Gd O O O O O O", "tags": "01111111100001010101110111110010001100111110011111000000000100001001011121112222112112211221212212122121211122121112112211112121121122212122222111111111111111111111", "positions_angstrom": [[6.223, 4.49, 6.52], [6.087, 4.57, 9.541], [8.871, 5.044, 10.701], [3.837, 3.646, 12.953], [4.616, 0.665, 15.418], [1.015, 5.723, 10.497], [1.138, 4.908, 9.1], [3.016, 3.002, 16.602], [2.005, 2.877, 15.373], [4.187, 0.811, 5.869], [7.568, 8.087, 5.971], [6.368, 3.982, 8.047], [7.666, 4.291, 5.772], [2.27, 8.427, 9.583], [9.73, 7.758, 7.452], [3.528, 0.099, 11.526], [4.166, 2.169, 8.063], [6.903, 5.11, 14.368], [9.373, 4.705, 7.706], [6.749, 8.512, 13.172], [2.594, 9.44, 10.814], [9.712, 10.425, 14.221], [4.89, 8.663, 6.324], [0.401, 0.693, 15.094], [5.983, 8.976, 11.873], [4.998, 5.739, 9.358], [5.408, 7.796, 10.897], [6.829, 9.912, 10.847], [3.679, 10.112, 8.162], [10.27, 10.38, 7.179], [7.414, 0.049, 9.457], [9.988, 9.17, 8.193], [6.169, 7.696, 6.78], [6.127, 0.39, 8.344], [5.137, 7.345, 9.386], [5.318, 3.576, 12.4], [9.416, 6.224, 5.422], [9.2, 7.764, 5.917], [9.521, 3.647, 10.07], [1.446, 4.843, 11.72], [5.922, 5.902, 15.374], [9.918, 6.224, 10.474], [9.575, 5.501, 13.544], [8.571, 9.499, 8.87], [10.389, 3.931, 8.718], [3.617, 7.803, 8.917], [8.052, 1.411, 9.986], [7.442, 5.31, 10.077], [1.739, 7.182, 10.514], [8.84, 4.633, 12.279], [9.216, 4.729, 6.076], [3.746, 9.859, 6.542], [6.428, 7.874, 8.403], [5.076, 3.48, 5.914], [2.205, 9.547, 6.002], [0.645, 10.102, 5.846], [0.906, 2.618, 6.177], [0.977, 9.071, 8.813], [0.717, 1.18, 5.374], [5.662, 3.549, 10.742], [3.995, 2.358, 6.443], [5.842, 6.102, 6.481], [2.51, 2.918, 6.051], [4.596, 0.791, 8.825], [4.27, 0.948, 10.375], [0.59, 2.769, 7.797], [10.373, 3.712, 5.5], [10.386, 4.349, 14.312], [10.183, 8.895, 5.151], [4.655, 9.812, 12.374], [6.152, 2.277, 12.964], [6.172, 4.889, 12.94], [10.2, 5.264, 21.514], [2.177, 9.098, 14.723], [8.499, 5.296, 18.219], [10.251, 4.082, 17.746], [1.451, 1.129, 21.807], [6.7, 9.038, 22.904], [3.196, 3.791, 22.906], [6.7, 10.511, 21.515], [4.881, 1.34, 19.781], [9.979, 2.576, 19.237], [6.7, 2.539, 21.322], [1.467, 1.584, 19.67], [4.969, 6.704, 19.64], [4.948, 2.494, 23.279], [1.45, 2.499, 23.279], [5.02, 9.145, 19.035], [6.639, 2.606, 19.097], [10.2, 3.793, 22.907], [3.201, 10.514, 21.521], [10.221, 8.028, 19.204], [6.697, 3.79, 22.906], [8.508, 6.637, 19.748], [1.45, 7.747, 23.28], [10.203, 9.042, 22.908], [4.946, 10.153, 17.124], [3.2, 2.542, 21.321], [5.97, 1.399, 17.621], [4.95, 1.127, 21.806], [4.948, 6.376, 21.8], [8.699, 10.347, 17.294], [6.703, 7.788, 21.317], [4.471, 3.55, 16.221], [8.446, 2.495, 23.278], [1.445, 10.559, 18.146], [3.074, 6.816, 13.688], [3.452, 2.578, 19.344], [8.451, 7.744, 23.273], [1.449, 6.381, 21.804], [6.756, 8.076, 19.155], [1.446, 4.941, 23.333], [8.461, 3.881, 19.622], [3.002, 9.437, 17.518], [2.518, 3.95, 17.897], [4.948, 4.936, 23.328], [1.322, 5.638, 17.63], [1.454, 6.569, 19.552], [10.206, 2.544, 21.323], [3.201, 9.04, 22.906], [10.489, 9.313, 17.585], [10.051, 6.649, 17.684], [8.169, 1.502, 16.364], [8.395, 1.36, 19.534], [8.448, 4.937, 23.329], [8.507, 9.138, 19.161], [10.202, 10.514, 21.52], [10.356, 1.345, 17.688], [4.951, 3.838, 19.222], [6.699, 5.261, 21.514], [3.314, 8.017, 19.193], [4.886, 8.425, 15.906], [4.951, 7.742, 23.273], [3.199, 7.791, 21.32], [10.211, 7.793, 21.32], [3.198, 6.774, 17.59], [8.449, 6.376, 21.802], [1.503, 9.192, 19.604], [3.197, 5.264, 21.518], [8.45, 1.126, 21.806], [4.952, 10.184, 23.331], [8.449, 10.186, 23.332], [1.452, 10.19, 23.336], [3.115, 7.586, 15.471], [7.004, 4.006, 17.61], [2.59, 0.729, 14.55], [7.024, 6.711, 17.699], [8.905, 1.25, 13.646], [8.812, 9.576, 15.347], [6.244, 2.204, 15.549], [8.074, 2.232, 11.959], [6.982, 8.025, 15.235], [3.012, 1.567, 17.481], [2.16, 4.806, 13.706], [1.441, 8.255, 12.734], [9.88, 2.646, 15.6], [7.626, 3.77, 14.895], [5.166, 5.386, 17.546], [8.226, 6.15, 14.27], [6.891, 9.382, 17.213], [1.795, 5.918, 15.777], [2.528, 0.849, 12.492], [10.602, 6.652, 13.209], [10.279, 9.553, 13.031]]}, "notes_on_the_results": {"known_limit": "Where our DFT code holds a lanthanide's 4f shell in the core, it uses pslibrary's PAW files with an added f projector. That projector was set by agreement with VASP, so a repeat in VASP isn't wholly independent. "}, "run_times": ["melt and quench of 2 cells with the learned potential PET-MAD, 64 runs (164 atoms): 2,110 to 5,670 s each on 4 vCPUs (AMD EPYC, Intel Xeon).", "r²SCAN relaxation in VASP, 128 runs (164 atoms): 1,532 to 10,243 s each on 16 vCPUs (AMD EPYC, Intel Xeon).", "HSE06 single point in VASP, 4 runs (164 atoms): 1,679 to 2,540 s each on 16 vCPUs (AMD EPYC, Intel Xeon)."]}